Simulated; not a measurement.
{"formula": "NH4FeBr3", "space_group": "P1", "property": "refractive index and optical absorption", "method": {"name": "r²SCAN+U+rVV10 by independent particles, moved to HSE06's gap, without excitons, local fields, phonons or spin–orbit coupling", "program": "dft", "known_error": "We have no test on magnets, and in our tests on 54 other crystals with direct gaps over 1.2 eV, it missed the refractive index measured below the gap by 3% on average."}, "notes": ["In a magnet one shift for all transitions is crude, and those within an ion's own shell, which colour many such crystals, are missing. Local fields would lower the index and the absorption most for light polarised perpendicular to its chains.", "The onsets share the error of HSE06's gap. In our tests on 44 magnetic insulators of 3d metals, HSE06 missed the measured gap, mostly an edge of absorption, by 0.7 eV on average, and was usually too wide.", "The remaining notes are on the crystal's structure and ground state.", "In our tests on five chlorides and bromides, the gap in r²SCAN with a U was up to 1.5 eV too narrow.", "r²SCAN+U+rVV10 can choose the wrong magnetic order, or give one to a crystal that really has none.", "With a U, an order of the d orbitals can distort a crystal far more than it really does."], "structure": {"cell": {"a": 6.373, "b": 7.269, "c": 7.359, "alpha": 60.9, "beta": 85.46, "gamma": 83.7}, "sites": [["N", "1a", 0, 0, 0], ["N", "1a", 0.4675, 0.6527, 0.7014], ["H", "1a", 0.0056, 0.1304, 0.8542], ["H", "1a", 0.1313, 0.9839, 0.0795], ["H", "1a", 0.3206, 0.6157, 0.7711], ["H", "1a", 0.4704, 0.6623, 0.5568], ["H", "1a", 0.4975, 0.796, 0.6871], ["H", "1a", 0.5767, 0.5361, 0.7935], ["H", "1a", 0.868, 0.0213, 0.0796], ["H", "1a", 0.9936, 0.8648, 0.9881], ["Fe", "1a", 0.2465, 0.326, 0.3556], ["Fe", "1a", 0.7477, 0.3227, 0.3572], ["Br", "1a", 0.0045, 0.5195, 0.0212], ["Br", "1a", 0.0393, 0.0006, 0.4798], ["Br", "1a", 0.4572, 0.6535, 0.226], ["Br", "1a", 0.4917, 0.1315, 0.684], ["Br", "1a", 0.5459, 0.185, 0.1629], ["Br", "1a", 0.9493, 0.4705, 0.5417]], "relaxed_in": "r²SCAN+U+rVV10 (U = 2.5 eV on Fe)", "starting_structure": "a calculated one from the Materials Project"}, "values": {"refractive_index_at_long_wavelengths": 1.86, "electronic_permittivity": 3.45, "refractive_index_at_589_nm": 1.9, "refractive_index_at_589_nm_by_polarisation": {"nearly perpendicular to the ab plane": 1.88, "at 42° from b": 1.89, "at 35° from a": 1.93}, "birefringence_at_long_wavelengths": 0.037, "birefringence_at_589_nm": 0.045, "abbe_number": 26, "onset_of_direct_absorption_at_1_per_μm_eV": 3.94, "onset_above_band_gap_eV": 0.11, "onset_of_direct_absorption_at_10_per_μm_eV": 4.68, "direct_absorption_at_589_nm_per_μm": 0, "efficiency_of_an_ideal_solar_cell_0.5_μm_thick_by_direct_absorption_percent": 0.1}, "ground_state": {"method": "r²SCAN+U+rVV10", "program": "dft", "energy_above_hull_meV_per_atom": 5, "magnetic_order": "antiferromagnetic"}, "notes_on_the_results": {"notes": ["Every transition is moved up by 0.66 eV, which makes the least direct gap 3.83 eV, as in HSE06. That is also its band gap.", "The transition across r²SCAN+U+rVV10's least direct gap is forbidden or nearly so: its Kane energy 2|p|²/m is under 0.01 eV. No transition at that point up to 3.0 eV higher has a mean Kane energy of 1 eV.", "Some polarisation reaches 1 per μm at 3.91 eV, and at 4.18 eV all of them do, a spread of 0.26 eV. The first polarisation lies nearly perpendicular to the ab plane and the last nearly perpendicular to the bc plane, 87° apart.", "Up to 11 eV, the mean ε₂, smoothed, has peaks of 2.1 at 4.9 eV, 2.3 at 6.5 eV and 5.4 at 9.1 eV.", "The remaining notes are on the crystal's structure and ground state.", "The crystal's relaxation began in space group P6_3 with 18 atoms in the primitive cell, and didn't keep that symmetry."]}, "run_times": {"this_property": ["HSE06 single point with band energies (36 atoms, 12 k-points, bands at 6 k-points, spin-polarised): 1.9 min on 16 vCPUs (AMD EPYC).", "r²SCAN+U+rVV10 single point with independent-particle optics, 2 runs (36 atoms, 84 k-points, spin-polarised): 4.5 min (1 k-point for the optics, 80 empty bands) and 60 min (140 empty bands) on 16 vCPUs (AMD EPYC).", "Together these used 18 vCPU-hours."]}}